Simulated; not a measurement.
{"material": "Yb₃Ge₅ on AlAs(001)", "family": "semiconductors under one contact", "design": {"semiconductor": "AlAs", "face": "(001)", "contact": "Yb3Ge5"}, "name": "Yb₃Ge₅ on AlAs(001)", "semiconductor": "AlAs", "semiconductor_face": "(001)", "contact": "Yb3Ge5", "contact_structure": "AlB₂ type with ordered vacancies", "contact_space_group": "P-62m", "spin": "none, so any magnetic order is left out", "terminating_element": null, "segregated_element": null, "method": "Periodic cells of alternating semiconductor and contact, each with two interfaces and its own orientation of the contact, which takes the strain. The learned potential PET-MAD chose each cell's endings and arrangement. Our DFT code then relaxed all but the semiconductor's middle in r²SCAN (PAW, 480 eV). That build's own runs of the bulk crystals set its energies and levels against tables of the crystals' lattices, energies of formation and HSE06 band edges. Those tables and the comparison with measurements were made beforehand, with older builds of our DFT code. The potential searched cell 3 twice, on slabs with 6 and with 12 Å of the contact, and the first structure was kept unless the second was over 0.02 J/m² lower by that potential. A barrier joins r²SCAN's Fermi level to the bulk's HSE06 band edges through the electrostatic potential in that middle, with spin–orbit coupling in the valence edge. It and the interface energy are means of the cell's two interfaces. The interface energy is against the bulk semiconductor and the strained contact, whose strain energy is r²SCAN's, at the chemical potentials given, which are in the middle of any range that is left free, and against the pure element for any added atoms. What any stress in that crystal adds to their difference is taken out. The comparison with measurements doesn't test that strain energy. The interface energy with no reservoir has each cell at the potentials that favour it least, of those that the two crystals allow. A relaxation has settled once its forces are under 0.12 eV/Å and the next step promises under 0.03 eV, or once they are under 0.35 eV/Å and two steps have gained under 0.03 eV.", "check_against_measurements": {"summary": "The calculated electron barriers were compared with 84 published values, for cleanly laid metals and a few silicides on 16 semiconductors, and their difference between two semiconductors under one contact was 0.42 eV off (root mean square), or 0.38 eV without two partly finished cases. Diamond, SiC, GaN and ZnO were then set aside, as their barriers had been 0.6 to 1.2 eV off in separate checks of changing the contact, and on the other eleven it was 0.30 eV off, against 0.58 eV for predicting none, with barriers that were 0.16 eV too low on average, and nearly 0.4 eV on ZnS, ZnTe and CdTe. The difference between two contacts on one III–V crystal was worse than predicting none, and so was that between two nitrides or other such compounds on Si or Ge. On Ge, counting a later comparison, six of the seven contacts that were calculated under 0.35 eV measure 0.49 to 0.60. The ordered alloys, InAs, GaSb, AlSb, AlP, BP, BAs, BeTe, CdSe, the polar faces of CdS, compound contacts on any of these but Si and Ge, hole barriers, interface energies and the effect of changing the face are unchecked.", "properties": {"electron barrier": {"bar": "missed, with an error in a change of 0.42 eV, against a bar of 0.40 and 1.50 for predicting no change, once two partly finished cases are counted", "least_change_taken_as_resolved": "0.45 eV"}}, "failed": {"a barrier's change between two contacts on one III–V crystal": "an error in a change of 0.22 eV, against a bar of 0.40 and 0.17 for predicting no change", "a barrier's change between two nitrides or other such compounds on Si or Ge": "an error in a change of 0.36 eV, against a bar of 0.40 and 0.26 for predicting no change"}}, "notes": ["arsenic's chemical potential is against its layers as r²SCAN relaxed them, which lie much further apart than in grey arsenic", "every interface is clean and at 0 K; the search lets the outer 3 to 4 Å of each crystal mix, which for a reactive metal can take up most or all of the contact, as that may be only 11 Å thick", "the search is short and can miss the lowest arrangement, and the barriers have no image lowering or band bending", "the k-mesh is shifted to leave out the zone's centre, so states at a band's very edge aren't sampled; a negative barrier means that the Fermi level lies in the band, and its size is rough", "VASP supplied the band edges' small steps from the k-mesh to the true extrema, and the spin–orbit shift"], "caution": "Some of these results are doubtful; see the notes after them.", "electron_barrier_eV": 0.48, "hole_barrier_eV": 1.51, "hse06_band_gap_eV": 1.99, "interface_energy_J_per_m2": 0.05, "interface_energy_with_no_reservoir_J_per_m2": 0.81, "values_are": "means over the cells", "cells_without_a_result": 0, "barrier_standard_error_eV": 0.08, "barrier_standard_error_is": "from the 0.14 eV by which such a contact's cells usually scatter", "chemical_potentials_against_the_elements_eV": {"Al": -0.63, "As": -0.63, "Yb": -0.88, "Ge": -0.53}, "cells": [{"contact_face": "(11-20)", "contact_strains_percent": [1.2, -4.0], "area_angstrom2": 96.7, "formula": "Al48As54Ge40Yb30", "electron_barrier_eV": 0.41, "hole_barrier_eV": 1.58, "interface_energy_J_per_m2": -0.01, "k_mesh": [4, 2, 1], "largest_force_eV_per_angstrom": 0.095, "relaxation_settled": true, "thickest_mixed_layer_angstrom": 0.0, "contact_atoms": 70, "contact_atoms_over_3.6_angstrom_from_the_semiconductors": 50, "structure_from_the_learned_potential": {"lattice_angstrom": [[0.0, 8.028, 0.0], [-12.041, -0.0, 0.0], [-0.182, -4.008, 41.215]], "species": ["Ge", "Ge", "Ge", "Ge", "Ge", "Ge", "Ge", "Ge", "Ge", "Ge", "Yb", "Yb", "Yb", "Yb", "Yb", "Yb", "As", "As", "As", "As", "As", "As", "Al", "Al", "Al", "Al", "Al", "Al", "As", "As", "As", "As", "As", "As", "Al", "Al", "Al", "Al", "Al", "Al", "As", "As", "As", "As", "As", "As", "Al", "Al", "Al", "Al", "Al", "Al", "As", "As", "As", "As", "As", "As", "Al", "Al", "Al", "Al", "Al", "Al", "As", "As", "As", "As", "As", "As", "Al", "Al", "Al", "Al", "Al", "Al", "As", "As", "As", "As", "As", "As", "Al", "Al", "Al", "Al", "Al", "Al", "As", "As", "As", "As", "As", "As", "Al", "Al", "Al", "Al", "Al", "Al", "As", "As", "As", "As", "As", "As", "Al", "Al", "Al", "Al", "Al", "Al", "As", "As", "As", "As", "As", "As", "Yb", "Yb", "Yb", "Yb", "Yb", "Yb", "Ge", "Ge", "Ge", "Ge", "Ge", "Ge", "Ge", "Ge", "Ge", "Ge", "Yb", "Yb", "Yb", "Yb", "Yb", "Yb", "Ge", "Ge", "Ge", "Ge", "Ge", "Ge", "Ge", "Ge", "Ge", "Ge", "Yb", "Yb", "Yb", "Yb", "Yb", "Yb", "Ge", "Ge", "Ge", "Ge", "Ge", "Ge", "Ge", "Ge", "Ge", "Ge", "Yb", "Yb", "Yb", "Yb", "Yb", "Yb"], "cartesian_positions_angstrom": [[-6.008, 2.014, -17.64], [-5.992, 6.022, -17.606], [-1.89, 2.009, -15.214], [-1.829, 6.022, -15.108], [-10.168, 6.024, -15.064], [-10.325, 2.011, -15.037], [-5.779, 2.007, -15.089], [-4.152, 6.026, -14.12], [-7.88, 6.022, -14.069], [-8.036, 2.009, -14.048], [-2.008, 0.054, -12.791], [-2.008, 3.964, -12.79], [-10.059, 4.02, -12.694], [-10.059, 8.026, -12.695], [-5.987, 8.04, -12.714], [-5.985, 4.004, -12.714], [-0.025, 6.023, -11.562], [-0.018, 2.009, -11.513], [-3.993, 2.006, -11.516], [-8.03, 2.009, -11.374], [-8.06, 6.023, -11.428], [-3.954, 6.021, -11.438], [-2.004, 2.006, -9.959], [-10.155, 2.006, -9.93], [-10.172, 6.02, -9.943], [-1.899, 6.021, -9.943], [-5.903, 2.006, -9.941], [-5.994, 6.02, -9.945], [-10.046, 4.017, -8.532], [-10.046, 8.024, -8.531], [-2.002, 4.012, -8.536], [-2.002, 8.03, -8.535], [-6.014, 4.015, -8.538], [-6.015, 8.025, -8.538], [-8.032, 4.016, -7.107], [-8.031, -0.002, -7.106], [-4.001, 4.022, -7.097], [-4.001, 8.02, -7.097], [-0.011, 4.014, -7.087], [-0.011, 0.001, -7.086], [-8.028, 6.02, -5.696], [-8.028, 2.006, -5.7], [-4.013, 6.02, -5.684], [-4.014, 2.007, -5.696], [-0.001, 6.02, -5.683], [0.0, 2.007, -5.683], [-6.021, 2.007, -4.257], [-6.021, 6.021, -4.257], [-2.007, 2.007, -4.257], [-2.007, 6.021, -4.257], [-10.034, 2.007, -4.257], [-10.034, 6.021, -4.257], [-6.021, 4.014, -2.838], [-6.021, -0.0, -2.838], [-2.007, 4.014, -2.838], [-2.007, -0.0, -2.838], [-10.034, 4.014, -2.838], [-10.034, -0.0, -2.838], [-4.014, 0.0, -1.419], [-4.014, 4.014, -1.419], [0.0, 0.0, -1.419], [0.0, 4.014, -1.419], [-8.028, -0.0, -1.419], [-8.028, 4.014, -1.419], [-4.014, 2.007, -0.0], [-4.014, 6.021, -0.0], [0.0, 2.007, -0.0], [0.0, 6.021, -0.0], [-8.028, 2.007, -0.0], [-8.028, 6.021, -0.0], [-2.007, 6.021, 1.419], [-2.007, 2.007, 1.419], [-10.034, 6.021, 1.419], [-10.034, 2.007, 1.419], [-6.021, 6.021, 1.419], [-6.021, 2.007, 1.419], [-2.007, 0.0, 2.838], [-2.007, 4.014, 2.838], [-10.034, -0.0, 2.838], [-10.034, 4.014, 2.838], [-6.021, -0.0, 2.838], [-6.021, 4.014, 2.838], [0.0, 4.014, 4.257], [0.0, 0.0, 4.257], [-8.028, 4.014, 4.257], [-8.028, -0.0, 4.257], [-4.014, 4.014, 4.257], [-4.014, -0.0, 4.257], [0.018, 6.02, 5.682], [0.018, 2.006, 5.682], [-8.028, 6.02, 5.678], [-8.028, 2.006, 5.677], [-4.034, 6.02, 5.687], [-4.034, 2.006, 5.686], [-10.015, 6.019, 7.12], [-10.015, 2.005, 7.12], [-2.004, 6.02, 7.072], [-2.005, 2.006, 7.072], [-6.045, 2.007, 7.126], [-6.045, 6.021, 7.126], [-9.996, 8.026, 8.552], [-9.996, 4.011, 8.551], [-6.075, 4.014, 8.559], [-6.075, 8.028, 8.559], [-1.993, 4.013, 8.483], [-1.993, 8.027, 8.483], [-4.007, 4.018, 9.876], [-4.008, 0.006, 9.876], [-8.044, 4.018, 10.079], [-8.044, 0.004, 10.079], [-12.034, 0.005, 9.914], [-12.034, 4.016, 9.914], [-8.042, 6.024, 11.637], [-8.042, 2.01, 11.64], [-4.009, 6.026, 11.356], [-4.008, 2.012, 11.358], [-12.03, 2.01, 11.402], [-12.029, 6.024, 11.399], [-5.952, 4.014, 12.83], [-5.952, 8.03, 12.83], [-2.022, 4.012, 12.818], [-2.022, 8.027, 12.817], [-10.099, 8.027, 12.944], [-10.099, 4.013, 12.944], [-12.207, 2.011, 14.474], [-12.206, 6.026, 14.465], [-3.97, 6.026, 14.433], [-3.969, 2.011, 14.44], [-6.242, 6.027, 15.361], [-6.232, 2.013, 15.378], [-10.003, 6.025, 15.535], [-10.007, 2.011, 15.54], [-2.081, 2.014, 15.991], [-2.082, 6.028, 15.979], [-0.031, 8.03, 16.966], [-0.031, 4.02, 16.965], [-4.088, 8.035, 16.962], [-4.089, 4.014, 16.961], [-8.142, 8.037, 16.807], [-8.141, 4.01, 16.807], [-6.116, 2.01, 17.946], [-6.116, 6.024, 17.903], [-10.238, 2.013, 18.218], [-10.223, 6.026, 18.19], [-1.888, 2.009, 18.511], [-1.897, 6.022, 18.487], [-4.166, 2.016, 19.466], [-4.169, 6.028, 19.428], [-8.091, 2.011, 19.377], [-8.082, 6.024, 19.338], [-6.175, 8.014, 20.794], [-6.175, 4.033, 20.797], [-10.16, 8.028, 20.725], [-10.159, 4.022, 20.727], [-2.138, 8.026, 20.888], [-2.138, 4.024, 20.889], [-0.102, 2.014, 22.079], [-0.093, 6.027, 22.077], [-4.199, 2.011, 22.122], [-4.17, 6.027, 22.134], [-8.171, 2.011, 22.125], [-8.216, 6.027, 22.162], [-10.165, 2.018, 23.573], [-10.2, 6.035, 23.618], [-2.154, 2.019, 23.521], [-2.106, 6.035, 23.546], [-0.155, 8.063, 24.716], [-0.154, 3.999, 24.714], [-4.133, 8.038, 24.757], [-4.132, 4.021, 24.751], [-8.179, 8.04, 24.8], [-8.18, 4.019, 24.798]]}, "structure_relaxed_in_r2scan": {"lattice_angstrom": [[0.0, 8.028, 0.0], [-12.041, 0.0, 0.0], [0.121, -4.014, 39.457]], "species": ["Ge", "Ge", "Ge", "Ge", "Ge", "Ge", "Ge", "Ge", "Ge", "Ge", "Yb", "Yb", "Yb", "Yb", "Yb", "Yb", "As", "As", "As", "As", "As", "As", "Al", "Al", "Al", "Al", "Al", "Al", "As", "As", "As", "As", "As", "As", "Al", "Al", "Al", "Al", "Al", "Al", "As", "As", "As", "As", "As", "As", "Al", "Al", "Al", "Al", "Al", "Al", "As", "As", "As", "As", "As", "As", "Al", "Al", "Al", "Al", "Al", "Al", "As", "As", "As", "As", "As", "As", "Al", "Al", "Al", "Al", "Al", "Al", "As", "As", "As", "As", "As", "As", "Al", "Al", "Al", "Al", "Al", "Al", "As", "As", "As", "As", "As", "As", "Al", "Al", "Al", "Al", "Al", "Al", "As", "As", "As", "As", "As", "As", "Al", "Al", "Al", "Al", "Al", "Al", "As", "As", "As", "As", "As", "As", "Yb", "Yb", "Yb", "Yb", "Yb", "Yb", "Ge", "Ge", "Ge", "Ge", "Ge", "Ge", "Ge", "Ge", "Ge", "Ge", "Yb", "Yb", "Yb", "Yb", "Yb", "Yb", "Ge", "Ge", "Ge", "Ge", "Ge", "Ge", "Ge", "Ge", "Ge", "Ge", "Yb", "Yb", "Yb", "Yb", "Yb", "Yb", "Ge", "Ge", "Ge", "Ge", "Ge", "Ge", "Ge", "Ge", "Ge", "Ge", "Yb", "Yb", "Yb", "Yb", "Yb", "Yb"], "cartesian_positions_angstrom": [[-5.976, 2.007, -16.235], [-6.0, 6.021, -15.948], [-1.736, 2.007, -14.836], [-1.688, 6.021, -14.834], [-10.276, 6.021, -14.847], [-10.252, 2.007, -14.837], [-4.22, 2.007, -14.123], [-4.129, 6.021, -14.065], [-7.852, 6.021, -14.04], [-7.779, 2.007, -14.067], [-2.064, 0.007, -12.675], [-2.064, 4.007, -12.675], [-9.986, 4.012, -12.67], [-9.986, 8.029, -12.67], [-5.997, 8.015, -12.75], [-5.997, 4.026, -12.75], [-0.003, 6.021, -11.561], [-0.004, 2.007, -11.558], [-3.975, 2.007, -11.403], [-8.062, 2.007, -11.406], [-8.065, 6.021, -11.384], [-3.972, 6.021, -11.382], [-1.891, 2.007, -9.941], [-10.158, 2.007, -9.946], [-10.168, 6.021, -9.938], [-1.877, 6.021, -9.937], [-6.015, 2.007, -9.962], [-6.02, 6.021, -9.945], [-10.05, 4.013, -8.517], [-10.05, 8.028, -8.517], [-1.995, 4.013, -8.521], [-1.995, 8.028, -8.521], [-6.016, 4.01, -8.534], [-6.016, 8.031, -8.534], [-8.03, 4.012, -7.113], [-8.03, 0.002, -7.113], [-4.006, 4.012, -7.109], [-4.006, 8.03, -7.109], [-0.004, 4.013, -7.086], [-0.004, 0.001, -7.086], [-8.029, 6.021, -5.688], [-8.029, 2.007, -5.684], [-4.014, 6.021, -5.685], [-4.014, 2.007, -5.681], [0.002, 6.021, -5.669], [0.001, 2.007, -5.667], [-6.021, 2.007, -4.257], [-6.021, 6.021, -4.257], [-2.007, 2.007, -4.257], [-2.007, 6.021, -4.257], [-10.034, 2.007, -4.257], [-10.034, 6.021, -4.257], [-6.021, 4.014, -2.838], [-6.021, 0.0, -2.838], [-2.007, 4.014, -2.838], [-2.007, 0.0, -2.838], [-10.034, 4.014, -2.838], [-10.034, 0.0, -2.838], [-4.014, 0.0, -1.419], [-4.014, 4.014, -1.419], [0.0, 0.0, -1.419], [0.0, 4.014, -1.419], [-8.028, 0.0, -1.419], [-8.028, 4.014, -1.419], [-4.014, 2.007, 0.0], [-4.014, 6.021, 0.0], [0.0, 2.007, 0.0], [0.0, 6.021, 0.0], [-8.028, 2.007, 0.0], [-8.028, 6.021, 0.0], [-2.007, 6.021, 1.419], [-2.007, 2.007, 1.419], [-10.034, 6.021, 1.419], [-10.034, 2.007, 1.419], [-6.021, 6.021, 1.419], [-6.021, 2.007, 1.419], [-2.007, 0.0, 2.838], [-2.007, 4.014, 2.838], [-10.034, 0.0, 2.838], [-10.034, 4.014, 2.838], [-6.021, 0.0, 2.838], [-6.021, 4.014, 2.838], [0.0, 4.014, 4.257], [0.0, 0.0, 4.257], [-8.028, 4.014, 4.257], [-8.028, 0.0, 4.257], [-4.014, 4.014, 4.257], [-4.014, 0.0, 4.257], [0.002, 6.021, 5.684], [0.0, 2.007, 5.683], [-8.016, 6.021, 5.686], [-8.014, 2.007, 5.687], [-4.021, 6.021, 5.678], [-4.021, 2.007, 5.676], [-10.028, 6.021, 7.106], [-10.028, 2.007, 7.105], [-2.011, 6.021, 7.088], [-2.012, 2.007, 7.088], [-6.013, 2.007, 7.12], [-6.016, 6.021, 7.12], [-10.02, 8.028, 8.529], [-10.02, 4.013, 8.529], [-6.029, 4.014, 8.542], [-6.029, 8.028, 8.542], [-2.0, 4.014, 8.511], [-2.0, 8.028, 8.511], [-4.001, 4.014, 9.926], [-4.001, -0.0, 9.926], [-8.027, 4.014, 9.989], [-8.027, -0.0, 9.989], [-12.04, 0.0, 9.924], [-12.04, 4.013, 9.924], [-8.023, 6.021, 11.51], [-8.024, 2.007, 11.509], [-3.96, 6.021, 11.424], [-3.965, 2.007, 11.42], [-12.074, 2.007, 11.407], [-12.072, 6.021, 11.406], [-6.0, 4.012, 12.673], [-6.0, 8.03, 12.673], [-2.011, 4.015, 12.891], [-2.011, 8.027, 12.891], [-10.016, 8.028, 12.708], [-10.016, 4.014, 12.708], [-12.012, 2.007, 13.962], [-12.005, 6.021, 13.961], [-4.074, 6.021, 14.016], [-4.054, 2.007, 14.016], [-6.552, 6.021, 14.844], [-6.515, 2.007, 14.861], [-9.62, 6.021, 14.942], [-9.626, 2.007, 14.941], [-1.983, 2.007, 15.525], [-1.99, 6.021, 15.507], [0.141, 8.027, 16.103], [0.141, 4.015, 16.103], [-4.059, 8.03, 16.202], [-4.059, 4.012, 16.202], [-8.042, 8.033, 16.441], [-8.042, 4.009, 16.441], [-5.923, 2.007, 17.326], [-5.919, 6.021, 17.309], [-10.196, 2.007, 17.417], [-10.212, 6.021, 17.411], [-0.733, 2.007, 18.103], [-0.798, 6.021, 18.063], [-3.623, 2.007, 18.454], [-3.604, 6.021, 18.425], [-8.005, 2.007, 18.687], [-8.02, 6.021, 18.646], [-5.885, 8.015, 19.653], [-5.885, 4.027, 19.653], [-9.926, 8.03, 19.772], [-9.927, 4.012, 19.772], [-2.003, 8.031, 19.873], [-2.003, 4.011, 19.873], [0.108, 2.007, 20.656], [0.098, 6.021, 20.628], [-4.226, 2.007, 21.009], [-4.169, 6.021, 20.985], [-7.471, 2.007, 21.172], [-7.6, 6.021, 21.108], [-9.848, 2.007, 22.097], [-9.887, 6.021, 22.114], [-1.915, 2.007, 22.114], [-1.909, 6.021, 22.12], [0.136, 8.026, 23.137], [0.136, 4.016, 23.137], [-3.748, 8.039, 23.247], [-3.748, 4.003, 23.247], [-8.039, 8.024, 23.295], [-8.039, 4.018, 23.295]]}}, {"contact_face": "(11-20)", "contact_strains_percent": [1.2, -4.0], "area_angstrom2": 96.7, "formula": "Al48As54Ge40Yb30", "electron_barrier_eV": 0.45, "hole_barrier_eV": 1.55, "interface_energy_J_per_m2": 0.0, "k_mesh": [4, 2, 1], "largest_force_eV_per_angstrom": 0.109, "relaxation_settled": true, "thickest_mixed_layer_angstrom": 0.0, "contact_atoms": 70, "contact_atoms_over_3.6_angstrom_from_the_semiconductors": 50, "structure_from_the_learned_potential": {"lattice_angstrom": [[8.028, 0.0, 0.0], [0.0, 12.041, 0.0], [0.006, 3.884, 41.253]], "species": ["Ge", "Ge", "Ge", "Ge", "Ge", "Ge", "Ge", "Ge", "Ge", "Ge", "Yb", "Yb", "Yb", "Yb", "Yb", "Yb", "As", "As", "As", "As", "As", "As", "Al", "Al", "Al", "Al", "Al", "Al", "As", "As", "As", "As", "As", "As", "Al", "Al", "Al", "Al", "Al", "Al", "As", "As", "As", "As", "As", "As", "Al", "Al", "Al", "Al", "Al", "Al", "As", "As", "As", "As", "As", "As", "Al", "Al", "Al", "Al", "Al", "Al", "As", "As", "As", "As", "As", "As", "Al", "Al", "Al", "Al", "Al", "Al", "As", "As", "As", "As", "As", "As", "Al", "Al", "Al", "Al", "Al", "Al", "As", "As", "As", "As", "As", "As", "Al", "Al", "Al", "Al", "Al", "Al", "As", "As", "As", "As", "As", "As", "Al", "Al", "Al", "Al", "Al", "Al", "As", "As", "As", "As", "As", "As", "Yb", "Yb", "Yb", "Yb", "Yb", "Yb", "Ge", "Ge", "Ge", "Ge", "Ge", "Ge", "Ge", "Ge", "Ge", "Ge", "Yb", "Yb", "Yb", "Yb", "Yb", "Yb", "Ge", "Ge", "Ge", "Ge", "Ge", "Ge", "Ge", "Ge", "Ge", "Ge", "Yb", "Yb", "Yb", "Yb", "Yb", "Yb", "Ge", "Ge", "Ge", "Ge", "Ge", "Ge", "Ge", "Ge", "Ge", "Ge", "Yb", "Yb", "Yb", "Yb", "Yb", "Yb"], "cartesian_positions_angstrom": [[4.017, 8.024, -17.694], [8.029, 8.029, -17.653], [4.015, 0.085, -15.253], [8.028, 3.857, -15.098], [8.028, 0.193, -15.128], [4.013, 3.733, -15.101], [4.014, 8.241, -15.156], [8.022, 6.148, -14.104], [8.032, 9.912, -14.098], [4.02, 6.005, -14.115], [5.96, 12.056, -12.813], [2.068, 12.057, -12.813], [6.021, 4.002, -12.709], [2.008, 4.004, -12.71], [2.026, 8.03, -12.738], [6.002, 8.036, -12.738], [8.028, 1.981, -11.538], [4.014, 2.013, -11.504], [4.014, 10.034, -11.552], [8.027, 6.016, -11.432], [4.013, 6.017, -11.364], [8.029, 10.074, -11.449], [1.997, 1.988, -9.988], [6.03, 1.988, -9.989], [5.932, 10.057, -9.967], [2.097, 10.057, -9.967], [2.014, 6.013, -9.884], [6.013, 6.013, -9.884], [6.028, 8.053, -8.535], [1.999, 8.053, -8.535], [6.029, 3.981, -8.528], [2.009, 0.004, -8.537], [1.996, 3.981, -8.528], [6.018, 0.004, -8.537], [8.027, 12.034, -7.109], [8.027, 8.043, -7.089], [4.013, 8.032, -7.095], [4.013, 0.005, -7.101], [8.026, 4.005, -7.086], [4.013, 4.007, -7.103], [4.014, 2.006, -5.686], [4.014, 6.018, -5.695], [4.014, 10.037, -5.689], [8.027, 1.995, -5.688], [8.027, 6.024, -5.693], [8.028, 10.041, -5.682], [6.021, 10.034, -4.257], [6.021, 2.007, -4.257], [6.021, 6.021, -4.257], [2.007, 10.034, -4.257], [2.007, 2.007, -4.257], [2.007, 6.021, -4.257], [6.021, 0.0, -2.838], [6.021, 4.014, -2.838], [6.021, 8.028, -2.838], [2.007, 12.041, -2.838], [2.007, 4.014, -2.838], [2.007, 8.028, -2.838], [0.0, 8.028, -1.419], [0.0, 0.0, -1.419], [0.0, 4.014, -1.419], [4.014, 8.028, -1.419], [4.014, 0.0, -1.419], [4.014, 4.014, -1.419], [0.0, 10.034, -0.0], [0.0, 2.007, -0.0], [0.0, 6.021, -0.0], [4.014, 10.034, -0.0], [4.014, 2.007, -0.0], [4.014, 6.021, -0.0], [2.007, 6.021, 1.419], [2.007, 10.034, 1.419], [2.007, 2.007, 1.419], [6.021, 6.021, 1.419], [6.021, 10.034, 1.419], [6.021, 2.007, 1.419], [2.007, 8.028, 2.838], [2.007, 0.0, 2.838], [2.007, 4.014, 2.838], [6.021, 8.028, 2.838], [6.021, 0.0, 2.838], [6.021, 4.014, 2.838], [4.014, 4.014, 4.257], [4.014, 8.028, 4.257], [4.014, 0.0, 4.257], [8.028, 4.014, 4.257], [8.028, 8.028, 4.257], [8.028, 0.0, 4.257], [4.014, 6.027, 5.686], [4.014, 10.033, 5.673], [4.014, 2.0, 5.69], [8.028, 6.027, 5.686], [8.027, 10.033, 5.672], [8.028, 2.0, 5.689], [6.021, 10.027, 7.089], [2.006, 10.027, 7.089], [2.007, 6.04, 7.112], [6.021, 6.04, 7.112], [6.021, 1.99, 7.117], [2.007, 1.99, 7.116], [6.024, 12.008, 8.54], [2.01, -0.033, 8.539], [2.007, 8.052, 8.545], [6.022, 8.052, 8.545], [2.009, 4.016, 8.51], [6.023, 4.016, 8.51], [4.018, 11.961, 9.968], [0.004, 11.962, 9.969], [4.015, 8.1, 9.976], [0.001, 8.099, 9.978], [0.003, 4.03, 9.924], [4.017, 4.03, 9.923], [4.015, 1.992, 11.377], [0.002, 1.994, 11.379], [0.0, 6.048, 11.408], [4.013, 6.049, 11.404], [0.003, 10.027, 11.608], [4.016, 10.027, 11.606], [2.015, 12.087, 12.824], [6.03, 12.087, 12.824], [2.015, 4.002, 12.826], [6.028, 4.002, 12.825], [6.024, 7.976, 12.918], [2.011, 7.976, 12.919], [4.022, 5.854, 14.464], [8.035, 5.853, 14.472], [8.034, 2.086, 14.437], [4.022, 2.084, 14.432], [0.009, 11.858, 15.349], [4.024, 11.848, 15.333], [0.009, 8.071, 15.497], [4.023, 8.075, 15.493], [4.022, 3.96, 16.001], [0.008, 3.96, 16.013], [6.029, 6.008, 16.966], [2.018, 6.008, 16.965], [6.038, 9.936, 16.776], [2.01, 9.935, 16.775], [6.034, 1.945, 16.958], [2.013, 1.945, 16.956], [0.008, 11.964, 17.924], [4.021, 11.963, 17.884], [0.01, 4.148, 18.522], [4.022, 4.141, 18.502], [0.01, 7.854, 18.197], [4.024, 7.867, 18.166], [0.007, 9.995, 19.358], [4.019, 10.001, 19.32], [0.007, 1.866, 19.464], [4.02, 1.863, 19.426], [6.014, 11.902, 20.79], [2.03, 11.903, 20.793], [6.027, 3.896, 20.893], [2.018, 3.896, 20.895], [6.028, 7.925, 20.716], [2.017, 7.924, 20.716], [0.006, 5.944, 22.092], [4.021, 5.95, 22.066], [0.004, 9.912, 22.118], [4.017, 9.874, 22.152], [0.002, 1.852, 22.128], [4.02, 1.881, 22.137], [0.006, 3.897, 23.542], [4.02, 3.942, 23.553], [0.007, 7.926, 23.581], [4.017, 7.888, 23.601], [6.045, 5.895, 24.722], [1.996, 5.894, 24.722], [6.032, 9.906, 24.787], [2.011, 9.911, 24.796], [6.042, 1.912, 24.783], [2.002, 1.911, 24.776]]}, "structure_relaxed_in_r2scan": {"lattice_angstrom": [[8.028, 0.0, 0.0], [0.0, 12.041, 0.0], [-0.001, 4.009, 39.489]], "species": ["Ge", "Ge", "Ge", "Ge", "Ge", "Ge", "Ge", "Ge", "Ge", "Ge", "Yb", "Yb", "Yb", "Yb", "Yb", "Yb", "As", "As", "As", "As", "As", "As", "Al", "Al", "Al", "Al", "Al", "Al", "As", "As", "As", "As", "As", "As", "Al", "Al", "Al", "Al", "Al", "Al", "As", "As", "As", "As", "As", "As", "Al", "Al", "Al", "Al", "Al", "Al", "As", "As", "As", "As", "As", "As", "Al", "Al", "Al", "Al", "Al", "Al", "As", "As", "As", "As", "As", "As", "Al", "Al", "Al", "Al", "Al", "Al", "As", "As", "As", "As", "As", "As", "Al", "Al", "Al", "Al", "Al", "Al", "As", "As", "As", "As", "As", "As", "Al", "Al", "Al", "Al", "Al", "Al", "As", "As", "As", "As", "As", "As", "Al", "Al", "Al", "Al", "Al", "Al", "As", "As", "As", "As", "As", "As", "Yb", "Yb", "Yb", "Yb", "Yb", "Yb", "Ge", "Ge", "Ge", "Ge", "Ge", "Ge", "Ge", "Ge", "Ge", "Ge", "Yb", "Yb", "Yb", "Yb", "Yb", "Yb", "Ge", "Ge", "Ge", "Ge", "Ge", "Ge", "Ge", "Ge", "Ge", "Ge", "Yb", "Yb", "Yb", "Yb", "Yb", "Yb", "Ge", "Ge", "Ge", "Ge", "Ge", "Ge", "Ge", "Ge", "Ge", "Ge", "Yb", "Yb", "Yb", "Yb", "Yb", "Yb"], "cartesian_positions_angstrom": [[4.014, 7.862, -17.446], [8.028, 8.047, -15.83], [4.013, -0.206, -14.943], [8.027, 3.807, -14.995], [8.027, 0.249, -14.928], [4.013, 2.165, -14.048], [4.013, 8.216, -14.992], [8.027, 6.16, -14.066], [8.027, 9.922, -14.007], [4.013, 5.848, -14.085], [6.014, 12.045, -12.728], [2.013, 12.045, -12.728], [6.021, 4.028, -12.737], [2.006, 4.028, -12.737], [2.01, 8.009, -12.747], [6.018, 8.008, -12.747], [8.028, 2.019, -11.558], [4.014, 1.99, -11.404], [4.014, 10.021, -11.563], [8.027, 6.012, -11.398], [4.014, 6.034, -11.399], [8.028, 10.046, -11.399], [1.916, 2.0, -9.968], [6.111, 2.0, -9.968], [5.923, 10.04, -9.969], [2.105, 10.04, -9.969], [2.011, 6.023, -9.905], [6.016, 6.023, -9.905], [6.018, 8.046, -8.519], [2.01, 8.046, -8.519], [6.024, 3.997, -8.525], [2.007, -0.001, -8.532], [2.004, 3.997, -8.525], [6.02, -0.001, -8.532], [8.028, 12.032, -7.109], [8.028, 8.037, -7.099], [4.014, 8.027, -7.091], [4.014, 0.016, -7.109], [8.028, 4.013, -7.099], [4.014, 4.001, -7.106], [4.014, 2.008, -5.672], [4.014, 6.011, -5.682], [4.014, 10.045, -5.683], [8.028, 2.003, -5.681], [8.028, 6.021, -5.682], [8.028, 10.038, -5.674], [6.021, 10.034, -4.257], [6.021, 2.007, -4.257], [6.021, 6.021, -4.257], [2.007, 10.034, -4.257], [2.007, 2.007, -4.257], [2.007, 6.021, -4.257], [6.021, 0.0, -2.838], [6.021, 4.014, -2.838], [6.021, 8.028, -2.838], [2.007, 12.041, -2.838], [2.007, 4.014, -2.838], [2.007, 8.028, -2.838], [0.0, 8.028, -1.419], [0.0, 0.0, -1.419], [0.0, 4.014, -1.419], [4.014, 8.028, -1.419], [4.014, 0.0, -1.419], [4.014, 4.014, -1.419], [0.0, 10.034, 0.0], [0.0, 2.007, 0.0], [0.0, 6.021, 0.0], [4.014, 10.034, 0.0], [4.014, 2.007, 0.0], [4.014, 6.021, 0.0], [2.007, 6.021, 1.419], [2.007, 10.034, 1.419], [2.007, 2.007, 1.419], [6.021, 6.021, 1.419], [6.021, 10.034, 1.419], [6.021, 2.007, 1.419], [2.007, 8.028, 2.838], [2.007, 0.0, 2.838], [2.007, 4.014, 2.838], [6.021, 8.028, 2.838], [6.021, 0.0, 2.838], [6.021, 4.014, 2.838], [4.014, 4.014, 4.257], [4.014, 8.028, 4.257], [4.014, 0.0, 4.257], [8.028, 4.014, 4.257], [8.028, 8.028, 4.257], [8.028, 0.0, 4.257], [4.014, 6.021, 5.685], [4.014, 10.035, 5.668], [4.014, 2.006, 5.686], [8.027, 6.022, 5.684], [8.028, 10.036, 5.67], [8.028, 2.006, 5.687], [6.019, 10.031, 7.085], [2.008, 10.031, 7.085], [2.006, 6.027, 7.11], [6.021, 6.026, 7.11], [6.02, 2.005, 7.113], [2.007, 2.006, 7.113], [6.02, 12.025, 8.517], [2.007, -0.016, 8.517], [2.006, 8.04, 8.522], [6.021, 8.04, 8.522], [2.006, 4.018, 8.536], [6.021, 4.018, 8.536], [4.013, 11.915, 9.939], [-0.0, 11.911, 9.935], [4.013, 8.162, 9.937], [-0.0, 8.154, 9.94], [-0.0, 4.013, 9.957], [4.013, 4.015, 9.954], [4.013, 1.975, 11.384], [-0.001, 1.966, 11.387], [-0.0, 6.056, 11.387], [4.013, 6.064, 11.384], [-0.0, 10.036, 11.56], [4.013, 10.037, 11.562], [2.002, 12.084, 12.663], [6.024, 12.084, 12.663], [2.01, 4.017, 12.814], [6.016, 4.017, 12.813], [6.018, 7.992, 12.662], [2.008, 7.992, 12.662], [4.013, 5.925, 14.024], [8.027, 5.917, 14.026], [8.027, 2.124, 14.03], [4.013, 2.116, 14.024], [-0.001, 11.727, 14.846], [4.013, 11.739, 14.82], [-0.001, 8.345, 14.812], [4.013, 8.353, 14.851], [4.013, 4.015, 15.837], [-0.001, 4.028, 15.879], [6.007, 6.161, 16.161], [2.019, 6.161, 16.161], [6.021, 10.042, 16.327], [2.005, 10.041, 16.327], [6.032, 1.881, 16.161], [1.994, 1.881, 16.161], [-0.001, 12.108, 17.359], [4.013, 12.144, 17.31], [-0.001, 5.597, 18.3], [4.013, 5.654, 18.4], [-0.001, 7.953, 17.306], [4.013, 7.962, 17.362], [-0.001, 10.032, 18.724], [4.013, 10.052, 18.692], [-0.001, 2.365, 18.403], [4.013, 2.47, 18.294], [5.968, 12.094, 19.627], [2.057, 12.094, 19.627], [6.025, 4.02, 19.81], [2.0, 4.02, 19.81], [6.067, 7.979, 19.63], [1.959, 7.979, 19.631], [-0.001, 6.064, 20.83], [4.013, 6.318, 20.935], [-0.001, 10.702, 21.232], [4.013, 9.479, 21.17], [-0.001, 1.708, 20.935], [4.013, 1.969, 20.814], [-0.001, 3.926, 22.104], [4.013, 4.096, 22.092], [-0.001, 8.221, 22.036], [4.013, 8.011, 23.572], [6.037, 5.991, 23.216], [1.988, 5.991, 23.216], [6.021, 10.034, 23.292], [2.005, 10.034, 23.292], [6.003, 2.03, 23.228], [2.022, 2.03, 23.228]]}}, {"contact_face": "(11-21)", "contact_strains_percent": [4.9, -4.6], "area_angstrom2": 64.4, "formula": "Al32As36Ge21Yb17", "electron_barrier_eV": 0.59, "hole_barrier_eV": 1.4, "interface_energy_J_per_m2": 0.16, "k_mesh": [4, 4, 1], "largest_force_eV_per_angstrom": 0.063, "relaxation_settled": true, "thickest_mixed_layer_angstrom": 0.0, "contact_atoms": 38, "contact_atoms_over_3.6_angstrom_from_the_semiconductors": 26, "structure_from_the_learned_potential": {"lattice_angstrom": [[8.028, 0.0, 0.0], [0.0, 8.028, 0.0], [-2.248, 1.419, 38.707]], "species": ["Ge", "Ge", "Yb", "Yb", "Yb", "Ge", "Ge", "Ge", "Ge", "Yb", "Yb", "Yb", "Yb", "As", "As", "As", "As", "Al", "Al", "Al", "Al", "As", "As", "As", "As", "Al", "Al", "Al", "Al", "As", "As", "As", "As", "Al", "Al", "Al", "Al", "As", "As", "As", "As", "Al", "Al", "Al", "Al", "As", "As", "As", "As", "Al", "Al", "Al", "Al", "As", "As", "As", "As", "Al", "Al", "Al", "Al", "As", "As", "As", "As", "Al", "Al", "Al", "Al", "As", "As", "As", "As", "Al", "Al", "Al", "Al", "As", "As", "As", "As", "Yb", "Ge", "Ge", "Yb", "Yb", "Yb", "Ge", "Ge", "Ge", "Ge", "Ge", "Yb", "Yb", "Yb", "Ge", "Ge", "Ge", "Ge", "Ge", "Yb", "Yb", "Yb", "Ge", "Ge", "Ge"], "cartesian_positions_angstrom": [[7.829, 7.438, -16.615], [5.454, 1.426, -16.287], [7.512, 3.863, -16.245], [4.827, 6.49, -16.09], [2.205, 1.365, -16.144], [4.448, 3.526, -15.388], [1.835, 6.437, -15.355], [7.578, 6.306, -14.31], [-0.022, 1.87, -13.949], [2.068, 4.072, -13.072], [6.008, 4.028, -12.752], [5.964, 0.07, -12.542], [1.946, 7.966, -12.575], [3.968, 2.06, -11.57], [4.017, 5.994, -11.564], [0.019, 2.081, -11.394], [0.009, 5.954, -11.383], [5.985, 5.992, -9.948], [5.89, 2.052, -9.942], [2.1, 2.055, -9.948], [2.058, 5.959, -9.947], [2.022, 8.023, -8.58], [6.008, 0.008, -8.569], [6.004, 4.02, -8.499], [2.024, 4.006, -8.484], [0.008, 0.004, -7.143], [4.008, 0.002, -7.115], [8.027, 4.01, -7.086], [4.016, 4.012, -7.053], [4.014, 6.033, -5.68], [4.014, 1.992, -5.677], [8.025, 6.032, -5.702], [8.027, 1.994, -5.695], [6.021, 2.007, -4.257], [6.021, 6.021, -4.257], [2.007, 2.007, -4.257], [2.007, 6.021, -4.257], [6.021, 4.014, -2.838], [6.021, 0.0, -2.838], [2.007, 4.014, -2.838], [2.007, 0.0, -2.838], [0.0, 0.0, -1.419], [0.0, 4.014, -1.419], [4.014, 0.0, -1.419], [4.014, 4.014, -1.419], [0.0, 2.007, -0.0], [0.0, 6.021, -0.0], [4.014, 2.007, -0.0], [4.014, 6.021, -0.0], [2.007, 6.021, 1.419], [2.007, 2.007, 1.419], [6.021, 6.021, 1.419], [6.021, 2.007, 1.419], [2.007, 0.0, 2.838], [2.007, 4.014, 2.838], [6.021, 0.0, 2.838], [6.021, 4.014, 2.838], [4.014, 4.014, 4.257], [4.014, 0.0, 4.257], [8.028, 4.014, 4.257], [8.028, 0.0, 4.257], [4.045, 6.017, 5.691], [4.032, 2.004, 5.663], [8.017, 6.021, 5.706], [7.994, 2.012, 5.688], [2.013, 2.043, 7.023], [2.027, 5.95, 7.068], [5.995, 2.025, 7.142], [6.022, 6.031, 7.169], [2.027, 8.032, 8.383], [2.047, 3.968, 8.518], [5.991, 4.012, 8.596], [5.975, 0.038, 8.628], [0.131, 0.02, 9.85], [0.035, 3.912, 9.916], [3.827, 0.088, 9.989], [3.988, 4.124, 10.059], [0.221, 5.929, 11.219], [0.085, 1.941, 11.43], [3.766, 6.127, 11.461], [4.168, 2.138, 11.569], [6.033, 7.768, 12.018], [2.139, 1.989, 12.98], [7.378, 5.028, 13.366], [1.764, 7.089, 13.538], [4.449, 4.494, 13.856], [7.329, 1.974, 14.332], [1.445, 4.038, 14.428], [6.716, 7.047, 14.76], [5.038, 2.539, 16.211], [2.347, 5.632, 16.209], [0.413, 7.743, 16.556], [7.368, 4.827, 16.769], [4.781, 7.557, 16.969], [2.054, 2.324, 16.992], [7.045, 1.718, 17.489], [4.219, 4.518, 17.454], [2.612, 0.062, 19.06], [7.884, 3.228, 19.362], [5.741, 5.328, 19.319], [4.879, 2.385, 19.62], [2.328, 5.114, 19.865], [7.673, 7.823, 19.808], [4.62, 7.351, 20.278], [1.886, 2.052, 20.308], [0.233, 5.786, 22.088]]}, "structure_relaxed_in_r2scan": {"lattice_angstrom": [[8.028, 0.0, 0.0], [0.0, 8.028, 0.0], [-2.067, 1.556, 38.167]], "species": ["Ge", "Ge", "Yb", "Yb", "Yb", "Ge", "Ge", "Ge", "Ge", "Yb", "Yb", "Yb", "Yb", "As", "As", "As", "As", "Al", "Al", "Al", "Al", "As", "As", "As", "As", "Al", "Al", "Al", "Al", "As", "As", "As", "As", "Al", "Al", "Al", "Al", "As", "As", "As", "As", "Al", "Al", "Al", "Al", "As", "As", "As", "As", "Al", "Al", "Al", "Al", "As", "As", "As", "As", "Al", "Al", "Al", "Al", "As", "As", "As", "As", "Al", "Al", "Al", "Al", "As", "As", "As", "As", "Al", "Al", "Al", "Al", "As", "As", "As", "As", "Yb", "Ge", "Ge", "Yb", "Yb", "Yb", "Ge", "Ge", "Ge", "Ge", "Ge", "Yb", "Yb", "Yb", "Ge", "Ge", "Ge", "Ge", "Ge", "Yb", "Yb", "Yb", "Ge", "Ge", "Ge"], "cartesian_positions_angstrom": [[7.779, 7.459, -16.401], [5.408, 1.372, -16.058], [7.458, 3.829, -16.059], [4.784, 6.445, -16.036], [2.21, 1.329, -15.948], [4.482, 3.574, -15.278], [1.863, 6.433, -15.198], [7.492, 6.198, -14.271], [0.083, 1.969, -13.867], [2.098, 4.119, -13.109], [6.044, 4.054, -12.713], [6.006, 0.131, -12.657], [1.859, 7.948, -12.537], [3.97, 2.055, -11.641], [4.044, 6.038, -11.608], [0.007, 2.073, -11.373], [0.031, 5.958, -11.373], [5.987, 6.027, -9.981], [5.866, 2.037, -9.983], [2.129, 2.055, -9.982], [2.091, 5.967, -9.967], [2.04, 8.031, -8.589], [6.008, 0.019, -8.569], [6.003, 4.025, -8.542], [2.049, 4.005, -8.507], [0.017, 0.009, -7.16], [4.015, 0.004, -7.121], [8.031, 4.012, -7.128], [4.032, 4.011, -7.073], [4.016, 6.032, -5.679], [4.017, 1.996, -5.673], [8.027, 6.031, -5.708], [8.029, 2.003, -5.7], [6.021, 2.007, -4.257], [6.021, 6.021, -4.257], [2.007, 2.007, -4.257], [2.007, 6.021, -4.257], [6.021, 4.014, -2.838], [6.021, 0.0, -2.838], [2.007, 4.014, -2.838], [2.007, 0.0, -2.838], [0.0, 0.0, -1.419], [0.0, 4.014, -1.419], [4.014, 0.0, -1.419], [4.014, 4.014, -1.419], [0.0, 2.007, 0.0], [0.0, 6.021, 0.0], [4.014, 2.007, 0.0], [4.014, 6.021, 0.0], [2.007, 6.021, 1.419], [2.007, 2.007, 1.419], [6.021, 6.021, 1.419], [6.021, 2.007, 1.419], [2.007, 0.0, 2.838], [2.007, 4.014, 2.838], [6.021, 0.0, 2.838], [6.021, 4.014, 2.838], [4.014, 4.014, 4.257], [4.014, 0.0, 4.257], [8.028, 4.014, 4.257], [8.028, 0.0, 4.257], [4.028, 6.018, 5.691], [4.022, 2.006, 5.675], [8.005, 6.022, 5.713], [7.988, 2.011, 5.703], [2.005, 2.045, 7.07], [2.014, 5.958, 7.103], [5.98, 2.028, 7.175], [6.0, 6.028, 7.186], [2.007, 8.031, 8.443], [2.03, 3.98, 8.567], [5.96, 4.023, 8.617], [5.934, 0.026, 8.648], [0.076, 0.024, 9.885], [-0.004, 3.949, 9.961], [3.812, 0.057, 10.06], [3.97, 4.103, 10.127], [0.186, 5.963, 11.293], [-0.018, 1.955, 11.442], [3.79, 6.109, 11.578], [4.133, 2.092, 11.626], [6.035, 7.753, 12.048], [2.039, 1.831, 12.946], [7.287, 4.953, 13.419], [1.678, 6.93, 13.572], [4.394, 4.41, 13.853], [7.36, 1.945, 14.33], [1.45, 3.985, 14.444], [6.725, 7.063, 14.716], [5.009, 2.463, 16.099], [2.357, 5.683, 16.235], [0.382, 7.71, 16.548], [7.406, 4.804, 16.601], [4.909, 7.526, 16.921], [2.054, 2.365, 16.929], [7.067, 1.766, 17.371], [4.317, 4.519, 17.314], [2.623, -0.014, 18.798], [7.892, 3.36, 19.202], [5.91, 5.302, 19.127], [4.936, 2.409, 19.38], [2.492, 5.115, 19.675], [7.76, 7.908, 19.611], [4.75, 7.427, 20.003], [2.005, 2.105, 20.011], [0.32, 5.829, 21.709]]}}], "notes_on_the_results": {"notes": ["in cells 1, 2 and 3 the two interfaces together are rich in the semiconductor's anions, as the search could choose among a face's endings and add atoms; a real contact with fewer to draw on could have another barrier", "in cell 2 part of the thin contact has sheared or left its crystal's sites, and the interface energy includes what that gained", "a negative interface energy may mean that the two crystals gain by reacting, or may come from where a free chemical potential was put in its range. The barrier is that of the arrangements found, and another search could give a different one", "the search could add or remove atoms at the chemical potentials given, as if from a reservoir, and the interface energy includes what that gained; had the two crystals been their only source, with pure elements left over, the same cells would give 0.81 J/m², or less if those elements reacted in turn", "the learned potential has this contact's own cell up to 6% from r²SCAN's, so its choice of cells is less sure"]}, "run_times": ["structure search with the learned potential PET-MAD, 3 runs (108 to 172 atoms): 332 to 836 s each on 16 vCPUs (AMD EPYC, Intel Xeon).", "r²SCAN relaxation in our DFT code, 2 runs (172 atoms): 5,118 to 5,566 s each on 16 vCPUs (AMD EPYC).", "structure search with the learned potential PET-MAD (106 atoms): 778 s on 16 vCPUs (AMD EPYC).", "r²SCAN relaxation of a contact's cell in our DFT code (106 atoms): 127 s on 16 vCPUs (Intel Xeon).", "r²SCAN single point of a contact's cell in our DFT code (106 atoms): 96 s on 16 vCPUs (AMD EPYC).", "r²SCAN single point of the bulk semiconductor in our DFT code (2 atoms): 6 s on 16 vCPUs (AMD EPYC).", "r²SCAN single points of the bulk references in our DFT code, 3 runs (2 to 8 atoms): 4 to 13 s each on 8 vCPUs (Intel Xeon).", "r²SCAN single points of the bulk references in our DFT code, 3 runs (1 to 2 atoms): 3 to 5 s each on 16 vCPUs (AMD EPYC).", "r²SCAN relaxation of a contact's cell in our DFT code, 4 runs (172 atoms): 142 to 626 s each on 32 vCPUs (AMD EPYC, Intel Xeon).", "r²SCAN single point of a contact's cell in our DFT code, 2 runs (172 atoms): 102 to 118 s each on 32 vCPUs (AMD EPYC, Intel Xeon).", "r²SCAN relaxation of the bulk contact, strained and unstrained, in our DFT code, 3 runs (8 atoms): 483 to 630 s each on 4 vCPUs (Intel Xeon)."]}